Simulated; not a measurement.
{"formula": "La2Pd6Au", "space_group": "P-3m1", "property": "Bader charges", "method": {"name": "r²SCAN, with Bader's analysis of the density", "program": "our DFT code", "known_error": "In our tests on over 100 crystals, our DFT code's and VASP's mean charges of an element differed by 0.01 e in the median, and by about 0.3 e at most, in perchlorates, where our DFT code's match a calculation with all the electrons."}, "notes": ["A Bader charge is not an oxidation state: in a salt it's usually smaller, and in an alloy it also counts how the atoms share the space.", "Our own script averages the atoms' charges, and gives any maximum of the density on a bond between two like atoms of a non-metal or metalloid to those atoms.", "Electrons between the atoms, as in an electride, count as an atom's unless the density has a maximum there.", "The values leave out spin–orbit coupling."], "values": {"mean_charges_e": {"La": 1.62, "Pd": -0.45, "Au": -0.56}, "mean_basin_volumes_Å3": {"La": 20.9, "Pd": 18.9, "Au": 21.5}}, "structure": {"cell": {"a": 5.7, "c": 6.282}, "sites": [["La", "2d", "1/3", "2/3", 0.1831], ["Pd", "6i", 0.1741, 0.8259, 0.6721], ["Au", "1a", 0, 0, 0]], "relaxed_in": "r²SCAN", "starting_structure": "a calculated one from the Alexandria database"}, "ground_state": {"method": "r²SCAN", "program": "our DFT code", "energy_above_hull_meV_per_atom": 62, "magnetic_order": "none"}, "run_times": {"this_property": ["Our DFT code, r²SCAN single point with Bader charges (9 atoms, 600 k-points): 46 s on 4 vCPUs (Intel Xeon)."]}}